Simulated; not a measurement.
{"step": "CH3CHCH* → CH3CCH* + H*", "face": "NiSi₂(111)", "about": "Part of a network of reactions for the thermal atomic layer deposition of NiSi2 on itself. The slab was cut from the crystal at rev-vdW-DF2's lattice (a = 5.437 Å), and is 10.9 Å thick, with its lowest 50% of atoms held and Si outermost. In rev-vdW-DF2 it had the lowest surface energy of 18 endings of 9 low-index faces that aren't polar, each in its smallest cell, at chemical potentials midway between those of the film's equilibria with its two neighbouring solids. In rev-vdW-DF2's tests of this slab with Cl, CO and an adatom, a finer k-mesh than the energies' moved an energy of adsorption by up to 0.02 eV (2.5%), a wider cell (where the site was the same) by 0.009 eV (1.1%), and more held layers by 0.01 eV (1.2%), where the percentages are of those energies' mean size.", "method": "Plane-wave PAW DFT in our DFT code. rev-vdW-DF2 made the structures and vibrations, from starts that learned potentials proposed, and r²SCAN+rVV10, optB88-vdW and RPBE are single points on those structures. optB88-vdW is close kin to rev-vdW-DF2, so their agreement shows little, and RPBE has no dispersion, so it binds large fragments too weakly. A star marks what is adsorbed. Each fragment is alone in its cell on a clean face, where a film that grows is crowded and rough. Energies are electronic, with no zero-point energy unless they say so. The slab is Ni36Si72, with its lowest 54 atoms held, in a cell of 1.15 nm² by 27.5 Å, with a dipole correction. Its k-mesh is 2×2 shifted for structures and 3×3 shifted for energies, which are extrapolated from a Gaussian smearing of 0.2 eV. Each energy had a search for lower electronic states. rev-vdW-DF2's also tested for a magnet, and the other methods have spin only where it found one. Wavenumbers are with the slab held still, so by the reduced mass the stretch of a bond to one of its atoms is too low, by up to about half where that atom is much the lighter. Reactants and products are each at their lowest found, and apart, from runs that aren't among those timed here. Atoms count as bonded within 1.22 times the sum of their covalent radii plus 0.1 Å, and hollows of different stacking aren't told apart.", "search": "The learned potential PET-MAD began 18 scans and 40 guesses with the bonds half made, and refined the lowest, which it also tried at 24 other places. Another learned potential climbed from 32 copies of the lowest tops. DFT tried 2 of the lowest paths, and a lower one may exist. Moves between sites and conformers are taken to be faster than the step. One calculator jumped between all these structures, which is the likely cause of any warning on its trajectory's energy.", "known_errors": ["Against 15 barriers of small molecules on Ru, Rh, Ir and NiAl, derived from measurements (three are those of functionals that match molecular beams, one of them RPBE), the mean absolute error was 0.41 eV (46% of the mean size) in rev-vdW-DF2, 0.50 (55%) in r²SCAN+rVV10, 0.35 (39%) in optB88-vdW and 0.16 (18%) in RPBE. On average rev-vdW-DF2 put the 7 from the gas 0.56 eV (77%) too low, the 5 splittings on the surface 0.29 eV (31%) too low and the 3 recombinations 0.28 eV (22%) too high. In rev-vdW-DF2, 29 differences between them of over 0.2 eV (0.87 on average) were 58% off, and 86% had the right sign. So rev-vdW-DF2 missed our pass mark (0.2 eV and 25%, with differences under 50% off and 85% right in sign). RPBE met it. Trends between faces are barely tested. No measured case had a halogen, a precursor or a large ligand, or was on Mo or a silicide.", "A random 162 steps were searched again on PET-MAD alone, about three times as hard and from another seed. In rev-vdW-DF2 its top was over 0.1 eV lower (about 14% of a typical barrier) in 24, and that much higher in 11. Only 10 of the lower ones were converged saddles that lead to the products, and those were at most 0.5 eV lower.", "As a test of the program alone, VASP made r²SCAN+rVV10 single points on the same structures for 1099 steps of smaller fragments without spin. Its barriers differed from our DFT code's by a mean 0.004 eV (0.6% of their mean size), and by at most 0.03."], "outcome": "The top is a saddle that was converged on DFT's forces, with a negative curvature along its mode. DFT relaxations from its two sides gave the structures before and after it. Those could stop at 0.05 eV/Å, so either may be a shelf and no true minimum.", "top_above_the_reactants_eV": {"rev-vdW-DF2": 1.35, "r²SCAN+rVV10": 1.47, "optB88-vdW": 1.42, "RPBE": 1.67, "range": "0.32 eV, 22% of their mean size (0.12 eV without RPBE)"}, "reaction_energy_eV": {"rev-vdW-DF2": 0.41, "r²SCAN+rVV10": 0.33, "optB88-vdW": 0.45, "RPBE": 0.79, "range": "0.46 eV, 93% of their mean size (0.12 eV without RPBE)", "signs": "agree"}, "rates": {"about": "By transition-state theory, at kT/h over the highest in free energy of the top and the two sides, with no tunnelling, diffusion or count of equivalent paths. Where two fragments meet, a constant is per site, and is to be multiplied by both coverages. The adsorbate's atoms vibrate harmonically on a rigid slab, with imaginary modes and those under 50 cm⁻¹ raised to that, which understates the entropy of what is loosely bound.", "°C": [200, 300, 400], "forward": {"rev-vdW-DF2_zero_point_change_to_the_top_eV": -0.19, "rev-vdW-DF2_prefactor_over_the_top_at_300_°C_per_s": "5.0e+11", "log10_rate_constant_per_s": {"rev-vdW-DF2": [-0.7, 1.5, 3.0], "r²SCAN+rVV10": [-2.0, 0.4, 2.1], "optB88-vdW": [-1.4, 0.9, 2.5], "RPBE": [-4.1, -1.3, 0.6], "range": [3.4, 2.8, 2.4], "range_without_RPBE": [1.3, 1.1, 0.9]}}, "backward": {"rev-vdW-DF2_zero_point_change_to_the_top_eV": -0.08, "rev-vdW-DF2_prefactor_over_the_top_at_300_°C_per_s": "7.1e+12", "log10_rate_constant_per_s": {"rev-vdW-DF2": [3.6, 5.3, 6.4], "r²SCAN+rVV10": [1.5, 3.5, 5.0], "optB88-vdW": [3.4, 5.1, 6.3], "RPBE": [4.3, 5.8, 6.9], "range": [2.8, 2.3, 1.9], "range_without_RPBE": [2.1, 1.8, 1.4]}}}, "in_rev-vdW-DF2": {"apart": {"CH3CHCH*": "C to 1 Si", "CH3CCH*": "C to 1 Ni and 1 Si (×2)", "H*": "H to 1 Si"}, "along_the_path": {"before": {"eV_against_the_top_on_the_structures_mesh": -1.2, "parting_C3–H4_Å": 1.11, "bonded": "C to 1 Ni and 1 Si; C to 1 Si"}, "top": {"eV_against_the_top_on_the_structures_mesh": 0.0, "parting_C3–H4_Å": 1.79, "bonded": "C to 1 Ni and 1 Si; C to 1 Si; H to 1 Si"}, "after": {"eV_against_the_top_on_the_structures_mesh": -0.94, "parting_C3–H4_Å": 4.0, "bonded": "C to 1 Ni and 1 Si (×2); H to 1 Si"}}, "at_the_top": {"bonds_to_the_slab_Å": {"C1–Si(s)": [1.9], "C1–Ni(s)": [2.17], "C3–Si(s)": [1.93], "H4–Si(s)": [1.66]}, "own_bonds_Å": {"C1–H2": 1.11, "C1–C3": 1.44, "C3–C5": 1.5, "C5–H6": 1.1, "C5–H7": 1.1, "C5–H8": 1.1}, "bader_charge_e": -1.63, "bader_charges_e": {"C1": -0.79, "H2": 0.03, "C3": -0.6, "H4": -0.35, "C5": 0.03, "H6": 0.01, "H7": 0.02, "H8": 0.01}, "work_function_eV": {"clean": 4.74, "with_it": 4.37}, "d_band_centre_of_the_bonded_atoms_when_clean_eV": -2.67, "largest_move_of_a_slab_atom_Å": 0.21, "wavenumbers_cm-1": "924i 114 161 175 262 298 355 508 623 776 784 935 960 1033 1156 1199 1301 1343 1419 1425 2915 2918 2972 3001", "structure_Å": "C1 0.00 0.00 1.24; H2 -0.39 0.66 2.04; C3 1.18 -0.75 1.55; H4 0.78 -2.48 1.31; C5 1.69 -0.79 2.97; H6 2.51 -1.52 3.08; H7 2.07 0.20 3.26; H8 0.88 -1.06 3.67; Ni(s) 0.51 0.70 -0.75; Si(s) -1.36 -0.50 0.02; Si(s) 2.36 -0.60 0.03; Si(s) 0.58 -3.61 0.10"}}, "run_times": ["a search for a fragment's poses with the learned potential PET-MAD (116 atoms): 1,046 s on 16 vCPUs (AMD EPYC).", "a search for a step's saddles with the learned potential PET-MAD (116 atoms): 910 s on 16 vCPUs (AMD EPYC).", "rev-vdW-DF2 search for a saddle and its ends in our DFT code, with the learned potential PET-MAD choosing the steps (116 atoms): 659 s on 16 vCPUs (AMD EPYC).", "rev-vdW-DF2 relaxation of a slab in our DFT code (108 atoms): 33 s on 16 vCPUs (AMD EPYC).", "rev-vdW-DF2 single point on a slab in our DFT code, with a search for lower electronic states, 3 runs (108 to 116 atoms): 26 to 305 s each on 16 vCPUs (AMD EPYC).", "r²SCAN+rVV10 single point on a slab in our DFT code, with a search for lower electronic states, 2 runs (108 to 116 atoms): 128 to 149 s each on 16 vCPUs (AMD EPYC).", "optB88-vdW single point on a slab in our DFT code, with a search for lower electronic states, 2 runs (108 to 116 atoms): 47 to 54 s each on 16 vCPUs (AMD EPYC).", "RPBE single point on a slab in our DFT code, with a search for lower electronic states, 2 runs (108 to 116 atoms): 39 to 45 s each on 16 vCPUs (AMD EPYC).", "searches for saddles and their ends with a learned potential, and not DFT (116 atoms): 23 s on one shared H100.", "rev-vdW-DF2 force constants of an adsorbate by finite differences in our DFT code, 2 runs (116 atoms): 312 to 645 s each on 16 vCPUs (AMD EPYC)."]}